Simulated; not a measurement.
{"formula": "ZnVO3", "space_group": "P-1", "property": "band gap and magnetic moments under pressure", "method": {"name": "r²SCAN+U (U = 1 eV on V), from cells of slightly less and more volume with the shape and atoms relaxed, at 0 K", "program": "dft", "known_error": "In our tests of r²SCAN on nine mostly stiff crystals without moments, the gap's dE/d ln V was on average 1.0 eV from the measured one and its dE/dP 7 meV per GPa, though a soft crystal's error per GPa can be many times that, and those tests say nothing of a magnet's slopes."}, "notes": ["The remaining notes are on the crystal's structure and ground state.", "r²SCAN+U can choose the wrong magnetic order, or give one to a crystal that really has none.", "A U can give moments to a compound with one d electron that really has none, as it does the metal SrVO₃, and VO₂, whose ions really pair."], "caution": "Some of these results are doubtful; see the notes after them.", "structure": {"cell": {"a": 5.367, "b": 5.481, "c": 5.736, "alpha": 66.36, "beta": 65.74, "gamma": 68.37}, "sites": [["Zn", "2i", 0.0652, 0.4159, 0.2486], ["V", "2i", 0.2453, 0.9093, 0.1002], ["O", "2i", 0.0494, 0.7724, 0.956], ["O", "2i", 0.1964, 0.6537, 0.3959], ["O", "2i", 0.4051, 0.1369, 0.1559]], "relaxed_in": "r²SCAN+U (U = 1 eV on V)", "starting_structure": "a calculated one from the Alexandria database"}, "values": {"gap_slope_with_pressure_meV_per_GPa": -11.4, "gap_slope_with_log_volume_eV": 0.52, "least_direct_gap_slope_with_log_volume_eV": -0.2, "log_moment_slope_with_log_volume": 0.13, "hydrostatic_bulk_modulus_GPa": 45.5}, "ground_state": {"method": "r²SCAN+U", "program": "dft", "energy_above_hull_meV_per_atom": 104, "band_gap_eV": 1.43, "magnetic_order": "ferromagnetic", "kind_of_order_is_decided_in_this_method": false}, "notes_on_the_results": {"notes": ["With 2% less and more volume (steps of 0.02 in ln V), and the shape and atoms relaxed, in the same magnetic order, the pressure changes by +0.87 and −0.95 GPa, which is a bulk modulus of 45.5 GPa. Each 1% of volume changes a by 0.27%, b by 0.15% and c by 0.43%, and the angles too.", "The r²SCAN+U gap changes by −9 meV when squeezed and by +12 meV when stretched, so dE/d ln V is 0.52 eV and dE/dP is −11.4 meV per GPa.", "The least direct gap changes by +8 meV when squeezed and by 0 meV when stretched, so its dE/d ln V is −0.20 eV and its dE/dP is 4.4 meV per GPa. The two sides differ, so that slope is rough.", "The integral of the spin density's size, which is 0.24 μB per atom, changes by −0.25% when squeezed and by +0.27% when stretched, so d ln m/d ln V is 0.13. The net moment doesn't change.", "A slope of under 1 eV in the volume is within the method's error, so even its sign is unsure.", "The remaining notes are on the crystal's structure and ground state.", "Another structure of this formula, one built by analogy with a form of MgVO₃, in space group Cmcm, lies 99 meV per atom below the crystal.", "The magnetic order is undecided, since the lowest states are too close to rank with confidence.", "The gap depends on the order: in r²SCAN+U and on the same k-points, another state, with opposed spins and no net moment, has a gap that is 0.26 eV wider."]}, "run_times": {"this_property": ["r²SCAN+U relaxation in a fixed cell, 11 runs (10 atoms, 294 k-points, spin-polarised): from 21 s (1 step) to 56 s (6 steps) on 16 vCPUs (AMD EPYC), summing to 7.2 min.", "r²SCAN+U single point with band energies, 3 runs (10 atoms, 294 k-points, bands at 129 k-points, spin-polarised): 13 to 17 s each on 16 vCPUs (AMD EPYC), summing to 44 s.", "Together these used 2.1 vCPU-hours."]}}